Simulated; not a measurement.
{"formula": "VPdAsO", "space_group": "P4/nmm", "property": "electric field gradients and quadrupole couplings", "method": {"name": "r²SCAN", "program": "our DFT code", "known_error": "In our tests on 74 crystals, none a known magnet or with a U, 83 quadrupole couplings lay typically 10% from the measured ones, but small ones can be far off, and in four salts with nearly degenerate d orbitals Fe's Mössbauer splittings were mostly 1.6 to 3 times too large."}, "notes": ["The gradients are for atoms at rest. Vzz is the tensor's principal value of largest size. A coupling is the size of eQVzz/h, for the isotope's tabulated quadrupole moment Q (Stone, IAEA, INDC(NDS)-0833, 2021).", "The gradients are those of the magnetic state, whose order, uneven filling of the orbitals or slight distortion can give a site a gradient or an asymmetry that the structure's symmetry forbids. Where it makes a site's atoms differ, the largest is given. An NQR line leaves out the hyperfine field of that order, which would split it.", "The remaining notes are on the crystal's structure and ground state.", "r²SCAN can give a metal moments that are too large, or that the real one lacks, and can choose the wrong order."], "caution": "Some of these results are doubtful; see the notes after them.", "structure": {"origin_choice": 2, "cell": {"a": 3.637, "c": 9.072}, "sites": [["V", "2c", 0.25, 0.25, 0.4008], ["Pd", "2a", 0.75, 0.25, 0], ["As", "2c", 0.25, 0.25, 0.8028], ["O", "2b", 0.75, 0.25, 0.5]], "relaxed_in": "r²SCAN", "starting_structure": "a calculated one from the Open Quantum Materials Database"}, "values": {"sites": {"V": {"Vzz_1e21_V_per_m2": 3.85, "asymmetry": 0.0, "isotope": "51V", "quadrupole_coupling_size_MHz": 4.84, "highest_NQR_line_MHz": 1.04}, "Pd": {"Vzz_1e21_V_per_m2": null}, "As": {"Vzz_1e21_V_per_m2": -10.3, "asymmetry": 0.0, "Vzz_axis": "along c", "isotope": "75As", "quadrupole_coupling_size_MHz": 77.2, "highest_NQR_line_MHz": 38.6}, "O": {"Vzz_1e21_V_per_m2": -0.42, "asymmetry": 0.0, "isotope": "17O", "quadrupole_coupling_size_MHz": 0.259, "highest_NQR_line_MHz": 0.078}}}, "ground_state": {"method": "r²SCAN", "program": "our DFT code", "energy_above_hull_meV_per_atom": 412, "magnetic_order": "antiferromagnetic"}, "repeats": [{"of": "a calculation of field gradients", "report": ["Where the record gives no value, any figure that this repeat has for it isn't a value either.", "Electric field gradients at As, by VASP in r²SCAN, for the crystal at rest. Vzz is the tensor's principal value of largest size, in 10²¹ V/m², and η its asymmetry. C_Q is the size of eQVzz/h, for ⁷⁵As, which has spin 3/2 and Q = +311 mb. Every atom is held where it was in our DFT code's calculation of the field gradients.", "As: Vzz = −10.1 along c and η = 0, so ⁷⁵As has C_Q = 75.7 MHz and its NQR line at 37.8 MHz.", "Vzz at other sites: V +3.87, Pd +4.43, O −0.41. Vzz at Pd is unsure, since it's what is left of large parts that cancel, on which our codes have disagreed.", "In our tests in r²SCAN, gradients of over 10²¹ V/m² differed between the two codes by 2.5% in the median, and by 14% or more at one site in ten.", "The number of sites follows from the structure, which the repeat holds, so it isn't checked."]}], "notes_on_the_results": {"notes": ["In 10²¹ V/m², Vzz comes out as +4.22 (asymmetry 0.00) at Pd. That isn't given as a value, since it's what is left of large parts that cancel, on which our codes have disagreed.", "By Löwdin's projections, As's p orbital along the axis of Vzz holds 1.30 electrons, and the two across it 1.18 each on average. These counts move charge from anions to cations, so they compare only between sites with like neighbours, and to about 0.03 electron. In our tests an imbalance of under 0.2 electron followed the gradient poorly.", "At V and O, a coarser mesh of k-points may change the gradient by up to a quarter, or by 0.04 × 10²¹ V/m² where it is small."]}, "run_times": {"this_property": ["Our DFT code, r²SCAN single point with electric field gradients, 2 runs (16 atoms, spin-polarised): 35 s (392 k-points) and 66 s (784 k-points) on 16 vCPUs (AMD EPYC).", "Our DFT code, r²SCAN single point (16 atoms, 392 k-points, spin-polarised): 53 s on 16 vCPUs (AMD EPYC).", "Together these used 41 vCPU-minutes."]}}